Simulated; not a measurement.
{"formula": "Pd2OF3", "space_group": "Pm", "property": "plasma frequency and Fermi velocity", "method": {"name": "r²SCAN", "program": "The DFT code and BoltzTraP2 26.3.1", "known_error": "In our tests on 28 metals, its plasma frequencies missed the measured ones by 13% in the median and were mostly too high, most of all in the magnets Fe and FeSn, at 1.7 and 2.6 times the measured."}, "notes": ["BoltzTraP2 interpolated the bands from 956 irreducible k-points. The sums over the Fermi surface are at 300 K, without spin–orbit coupling. The plasma frequency is Drude's, unscreened. All electrons are taken to have one mean free path λ, which isn't calculated. Correlations that make electrons heavier are left out.", "These are the figures of the magnetic order that is given, and can change much with that order.", "The remaining notes are on the crystal's structure and ground state.", "Without a U, r²SCAN can turn an insulating oxide or halide with moments into a metal.", "r²SCAN can give a metal moments that are too large, or that the real one lacks, and can choose the wrong order."], "caution": "Some of these results are doubtful; see the notes after them.", "structure": {"cell": {"a": 4.905, "b": 3.14, "c": 5.038, "beta": 95.04}, "sites": [["Pd", "1a", 0, 0, 0], ["Pd", "1b", 0.4685, 0.5, 0.4703], ["O", "1a", 0.2393, 0, 0.3447], ["F", "1a", 0.713, 0, 0.6449], ["F", "1b", 0.2241, 0.5, 0.8239], ["F", "1b", 0.7553, 0.5, 0.1593]], "relaxed_in": "r²SCAN", "starting_structure": "a calculated one from the Open Quantum Materials Database"}, "values": {"plasma_frequency_eV": 1.08, "rms_fermi_velocity_1e5_m_per_s": 2.38, "resistivity_times_mean_free_path_1e-16_ohm_m2": 113, "lowest_plasma_frequency_eV": 0.64, "highest_plasma_frequency_eV": 1.6, "resistivity_times_mean_free_path_along_best_axis_1e-16_ohm_m2": 65.0, "resistivity_times_mean_free_path_along_worst_axis_1e-16_ohm_m2": 216}, "ground_state": {"method": "r²SCAN", "program": "dft", "energy_above_hull_meV_per_atom": 72, "magnetic_order": "antiferromagnetic"}, "notes_on_the_results": {"notes": ["The plasma frequency is 1.60 eV along [101], 0.72 at 2° from [10−1] and 0.64 along b, with a root mean square of 1.08. On their own k-mesh, these sums have 0.10 states per eV and atom at the Fermi level.", "The resistivity times λ is 65.0 × 10⁻¹⁶ Ω m² along [101], 155 at 2° from [10−1] and 216 along b, with a harmonic mean of 113.", "In this method it has few carriers, whose number rests on a slight overlap of the bands, so these figures are only rough."]}, "run_times": {"this_property": ["r²SCAN single point with band energies, 6 runs (12 atoms, 550 k-points, spin-polarised): from 37 s (bands at 140 k-points) to 55 s (bands at 478 k-points) on 16 vCPUs (AMD EPYC), summing to 4.8 min.", "BoltzTraP2, band interpolation and Boltzmann transport, 3 runs (12 atoms, 6 bands): from 3 s (140 irreducible k-points) to 8 s (956 irreducible k-points) on 4 vCPUs (Intel Xeon), summing to 14 s.", "Together these used 77 vCPU-minutes."]}}